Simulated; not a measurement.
{"film": "amorphous In–Ga oxide (In:Ga = 1:2)", "defect": "one added H", "method": "Plane-wave PAW DFT in VASP 6.6.1, with the potentials In_d, Ga_d_GW, Zn, O and H, at 450 eV, in a periodic amorphous cell of about 72 metal atoms, made self-consistent at the one k-point (¼, ¼, ¼). Each run begins with a rough one in PBEsol, which in a charged cell gives a BRMIX warning, as it starts from neutral atoms. Every run is a single point at a structure that r²SCAN relaxed in our DFT code, in a cell that a learned potential had quenched. A defect's structure is a minimum from a search about one site. It needn't be the lowest there, nor its charge the stable one. The cell has one defect for about 100 O, and a uniform background cancels any charge. Its O are matched to the perfect film's by the least movement, which also names any vacant site, and a distance from the defect is from the nearest of that site and its H. r²SCAN and LAK are meta-GGAs, and HSE06 is a screened hybrid. A shift is a core electron's binding energy, as XPS sees it, less its element's mean in the perfect cell. An initial-state shift has no hole, and is that of the depth of r²SCAN's 1s level, for the metals too. A shift with the hole comes from the cost in total energy of taking an electron from one atom's O 1s, In 3d, Ga 2p or Zn 2p shell and out of the cell, while the valence electrons relax, without spin, and the atoms and the other core electrons are held. That cost less the 1s level's depth is set against its mean over eight O, or two atoms of that metal, drawn at random from the perfect cell, and the difference is added to the initial-state shift. A defect's cell is aligned with the perfect one on the levels of the half of the atoms that lie furthest from the defect. The atoms described are any hydroxyl's O, the nearest metal to any H on metal and, where electrons are trapped, the nearby metal or pair of metals whose spheres gain most s electrons in r²SCAN. Beside an H, those must also match the metals that hold the electrons in our DFT code. If that leaves no O or no metal, the most changed one is added, which is that within 4 Å whose 1s level the defect moves most, up or down. In, Ga and Zn count as bonded to O within 2.65, 2.35 and 2.5 Å, and to H within 2.45, 2.2 and 2.25, and H to O within 1.3.", "film's_making": "The film is modelled by 8 cubic, periodic and stoichiometric cells of 180 atoms, with no surface and no hydrogen of their own. A learned potential cooled each from a melt, at 10 K/ps from 1,900 to 700 K, at no pressure. r²SCAN relaxed the cells to zero pressure, though a cube keeps a shear stress of about 1 GPa, and aged them: it put a vacancy (neutral, and +2) or a proton at each O, or a hydride beside each metal atom, relaxed, undid that and relaxed again, and kept any form that was over 0.04 eV lower with no O–O or metal–metal bond. A wider search can still find lower ones. A sputtered or ALD film isn't made so, and its structure may differ.", "known_errors": "An initial-state shift can have the wrong sign beside a defect: in our first 450 or so defects, r²SCAN's hole added 0.4 to 1.0 eV at a hydroxyl, and took 0.3 to 1.0 eV from a metal with trapped electrons, 0.2 ± 0.1 from a hydride's metal and 0.1 ± 0.2 from an O beside a vacancy. Beside a charged defect that was alone, with no free carriers, the shifts would be roughly 0.2 eV higher for each positive charge and lower for each negative one, which can be 100% of them, and that isn't added. The few drawn atoms leave the zero of the shifts with a hole unsure by about 0.04 eV, or 8% of a shift of 0.5 eV. In five defects' cells, a cutoff of 600 eV or four k-points moved r²SCAN's shifts by at most 0.01 eV, or 2% of their mean size. Between gases, such shifts were within about 5% of those of PySCF with all electrons, though each metal had only two or three gases. No larger cell was tried, and no second code has repeated a film.", "lab_check": "Against hydroxyls' measured O 1s shifts in eight crystalline hydroxides and oxyhydroxides, r²SCAN's were 14% (0.16 eV) off on average, mostly too small, which passes our bar of 25%. LAK's and HSE06's were 12% off. In amorphous InGaZnO₄, ZnGa₂O₄ and ZnAl₂O₄, seven separations of O 1s from a metal's line, less the same in that metal's own oxide, were 92% (0.23 eV) off in r²SCAN, which misses that bar, though the sources themselves scatter by 0.1 to 0.3 eV. The shifts of metal–metal bonds in GaSe and InSe had the right sign and were 33% too small, but are too few for a test. No shift at a vacancy or a hydride was checked.", "series": "XPS shifts: added H atoms in amorphous In–Ga oxide (In:Ga = 1:2)", "cell": {"name": "cell 4, site 93, from a search of the whole cell", "atoms_with_no_defect": "In24 Ga48 O108", "side_Å": 13.1, "film's_density_g/cm³": 5.82}, "charge": "−1", "hydrogen_is": "a hydroxyl", "atoms_within_4_Å_of_the_defect_or_described_below,_by_their_numbers_in_this_cell,_xyz_in_Å": "H 180: 0.00 0.00 0.00; O 106: -0.50 0.72 0.65; O 135: 0.74 -0.66 -0.94; Ga 33: 1.25 0.91 -1.77; Ga 55: 0.76 2.09 0.89; Ga 27: -2.35 0.67 0.34; O 93: 0.77 -2.13 1.42; Ga 43: 1.93 -1.89 -0.04; O 94: 2.18 1.62 -0.22; In 6: -1.30 -2.51 0.50; O 118: -2.76 -1.06 0.06; O 111: -1.41 -1.66 2.47; O 147: 0.26 2.29 -2.37; Ga 54: 0.29 -1.26 3.12; O 80: -2.82 1.72 -1.10; In 19: -0.69 -2.65 -2.20; O 89: 3.43 -0.94 0.65; O 104: -0.27 3.62 0.47; O 157: 1.19 2.26 2.63; O 107: 1.91 -0.31 3.21; O 119: -3.30 1.14 1.87", "about_this_form": ["Unlike most, this form came from a search of the whole cell, and its H lies within 3.5 Å of the site.", "Its H is bonded as at charge +1, and metals nearby trap the two further electrons. Except in Ga-rich films with no In, such forms nearly always lie over their site's form at +1 in HSE06, even with the Fermi level at the conduction edge.", "The film doesn't go back once this defect is undone, so its changes include a lasting rearrangement."], "atoms": [{"line": "O 1s of atom 106", "is": "a hydroxyl's O", "neighbours_(and_how_many_O_each_metal_has)": "Ga at 1.87 Å (4 O), Ga at 1.88 Å (4 O); H at 1.089 Å", "from_the_defect_Å": 1.09, "in_the_perfect_film": "Ga at 1.80 Å (4 O), Ga at 1.82 Å (4 O), Ga at 2.20 Å (5 O)", "moved_from_there_Å": 0.25, "initial-state_shift_in_r²SCAN_eV": 1.01, "of_which_the_change_from_the_perfect_film_eV": 0.97, "shift_with_the_hole_eV": {"r²SCAN": 1.52, "LAK": 1.62, "HSE06": 1.51}}, {"line": "In 3d of atom 19", "is": "a metal with a share of the trapped electrons", "neighbours": "O at 2.15, 2.21, 2.28 and 2.63 Å; nearest metal In at 2.77 Å", "from_the_defect_Å": 3.51, "in_the_perfect_film": "O at 2.08, 2.10, 2.12, 2.28, 2.28 and 2.48 Å; nearest metal Ga at 2.87 Å", "moved_from_there_Å": 2.95, "s_electrons_gained_in_r²SCAN": 0.2, "initial-state_shift_in_r²SCAN_eV": 0.25, "of_which_the_change_from_the_perfect_film_eV": 0.18, "shift_with_the_hole_eV": {"r²SCAN": -0.34, "LAK": -0.33, "HSE06": -0.39}}, {"line": "In 3d of atom 6", "is": "a metal with a share of the trapped electrons", "neighbours": "O at 2.11, 2.13, 2.16 and 2.30 Å; nearest metal In at 2.77 Å", "from_the_defect_Å": 2.87, "in_the_perfect_film": "O at 2.05, 2.11, 2.15, 2.20 and 2.22 Å; nearest metal Ga at 3.04 Å", "moved_from_there_Å": 0.51, "s_electrons_gained_in_r²SCAN": 0.12, "initial-state_shift_in_r²SCAN_eV": 0.21, "of_which_the_change_from_the_perfect_film_eV": -0.01, "shift_with_the_hole_eV": {"r²SCAN": -0.27, "LAK": -0.31, "HSE06": -0.3}}], "other_atoms_within_4_Å": {"columns": "the atom (and its neighbours), its distance from the defect in Å, its initial-state shift in r²SCAN, and the change in that from the perfect film, in eV", "rows": ["O 135 (Ga2, was InGa2) 1.37 0.14 0.24", "Ga 33 (4 O, was 5 O) 2.35 0.39 0.02", "Ga 55 (4 O) 2.40 0.68 0.31", "Ga 27 (4 O) 2.47 0.13 0.30", "O 93 (InGa3) 2.68 0.19 0.25", "Ga 43 (5 O) 2.70 0.28 0.40", "O 94 (Ga3) 2.72 0.88 0.07", "O 118 (In2Ga) 2.96 -0.44 -0.23", "O 111 (InGa2) 3.29 0.10 -0.04", "O 147 (In2Ga) 3.31 -0.09 0.00", "Ga 54 (5 O) 3.38 -0.14 0.05", "O 80 (InGa2) 3.48 0.22 0.32", "O 89 (In2Ga2) 3.62 0.23 0.10", "O 104 (Ga3) 3.66 1.12 0.25", "O 157 (Ga3) 3.66 0.09 -0.04", "O 107 (InGa2) 3.75 -0.36 0.01", "O 119 (Ga3) 3.96 0.40 -0.08"]}, "initial-state_shifts_in_r²SCAN_of_the_cell's_107_O_other_than_a_hydroxyl's": {"mean_change_from_the_perfect_film_of_the_12_within_4_Å_eV": 0.07, "greatest_eV": {"here": 1.12, "at_the_same_sites_in_the_perfect_film": 0.87}, "number_over_+0.8_eV": {"here": 4, "at_the_same_sites_in_the_perfect_film": 2}}, "rough_addition_to_the_shifts_beside_the_defect_if_it_were_alone,_with_no_background_or_free_carriers,_as_a_point_charge_in_the_film's_calculated_static_permittivity_eV": -0.2, "mean_seconds_for_one_hole_on_16_vCPUs,_with_the_last_two_starting_from_r²SCAN's_orbitals": {"the start in PBEsol": 290, "r²SCAN": 425, "LAK": 540, "HSE06": 2884}, "run_times": ["r²SCAN ground state, with core levels and field gradients, in VASP, 2 runs (180 to 181 atoms): 703 to 738 s each on 16 vCPUs (AMD EPYC).", "single points with a core hole in r²SCAN, then LAK, then HSE06, in VASP, 3 runs (181 atoms): 3,647 to 5,103 s each on 16 vCPUs (AMD EPYC, Intel Xeon).", "LAK ground state, with core levels and field gradients, in VASP (181 atoms): 783 s on 16 vCPUs (Intel Xeon).", "HSE06 ground state, with core levels and field gradients, in VASP (181 atoms): 2,765 s on 16 vCPUs (AMD EPYC)."]}